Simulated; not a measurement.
{"formula": "KCuF5", "space_group": "Imma", "property": "magnetic ground state among collinear orders", "method": {"name": "r²SCAN", "program": "dft", "known_error": "On insulators without a U in our tests, it told rightly whether a magnet has a net moment or is an antiferromagnet in 124 of 135, missed measured ordered moments by 0.4 μB on average, and gave an order to 9 of 22 that really have none. Its competing phases and elements may have used any of our builds. Put on one zero, their energies agreed within 0.13 meV per atom in nine of ten, but about one magnetic run in fifty ended in another state."}, "notes": ["The moments are spins alone, and a site's is that within a sphere whose radius is about 0.4 of its atom's shortest bond."], "caution": "Some of these results are doubtful; see the notes after them.", "structure": {"cell": {"a": 7.479, "b": 7.638, "c": 7.424}, "sites": [["K", "4e", 0, 0.25, 0.4815], ["Cu", "4a", 0, 0, 0], ["F", "4e", 0, 0.25, 0.0277], ["F", "8f", 0.2354, 0, 0], ["F", "8h", 0, 0.0207, 0.7639]], "relaxed_in": "r²SCAN", "starting_structure": "a calculated one from the Alexandria database"}, "values": {"magnetic_order": "antiferromagnetic", "kind_of_order_is_decided_in_this_method": true, "net_moment_μB_per_formula_unit": 0.0, "site_moments_μB": {"Cu": [0.4, -0.4]}, "list_of_orders": [{"order": "the ground state's order (spins opposed in all of the Cu–Cu pairs at 3.82 Å, all at 5.27 Å and none at 7.42 Å)", "energy_meV_per_magnetic_atom": -41}, {"order": "spins opposed in all of the Cu–Cu pairs at 3.82 Å, half at 5.27 Å and all at 7.42 Å", "energy_meV_per_magnetic_atom": -41}, {"order": "spins opposed in all of the Cu–Cu pairs at 3.82 Å, half at 5.27 Å and none at 7.42 Å", "energy_meV_per_magnetic_atom": -39}, {"order": "spins opposed in all of the Cu–Cu pairs at 3.82 Å, none at 5.27 Å and none at 7.42 Å", "energy_meV_per_magnetic_atom": -39}, {"order": "parallel spins (0.1 μB on Cu)", "energy_meV_per_magnetic_atom": 0}]}, "ground_state": {"method": "r²SCAN", "program": "dft", "energy_above_hull_meV_per_atom": 22}, "notes_on_the_results": {"notes": ["By their coarse meshes of k-points, the list's energies can be several meV off.", "Spins are opposed in all of the Cu–Cu pairs at 3.82 Å and in all at 5.27 Å. The spins form alternating (110) layers, 2.7 Å apart. The pairs that F bridges at over 140° are Cu–F–Cu at 3.82 Å (168°), all opposed.", "This is the lowest state found from 12 collinear starts. The list's distances and energies, per Cu, are from rougher runs with fewer k-points, on the structure relaxed from parallel spins. With the full k-points, and relaxed only where that promised a gain, this state lies 40 meV per Cu below the state without moments. Relaxing this order promised next to no gain, so its structure is the one to which the parallel start relaxed. The list leaves out the state without moments, which lies at +6.6. In the list, the state at 0 is a metal.", "Without a U, the gap in r²SCAN of a compound with moments on an open d shell can be several times too narrow."]}}